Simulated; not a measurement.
{"formula": "SrCa2SbN", "space_group": "P4/mmm", "property": "large polarons", "method": {"name": "r²SCAN, by Fröhlich's model and Feynman's solution of it, from the band masses, the Born charges and the vibrations at Γ", "program": "dft", "known_error": "In our tests on six simple semiconductors and halides, the electrons' coupling lay within 20% of the value that follows from measurements in five (listed by Devreese, arXiv:cond-mat/0004497) and was half of it in CuCl (whose measured phonon we took from memory), and holes, edges of d or f bands and compounds of Pb, Bi or Po weren't tested."}, "notes": ["Spin–orbit coupling is left out. Where an edge is made of the levels of Sb, other than s levels, it can change that carrier's mass severalfold, and the other values change with the mass.", "Masses are in electron masses, at the polar phonons' energy from each band edge, and α is the Fröhlich coupling. The model leaves out short-range forces, which can trap a carrier whatever its α."], "caution": "Some of these results are doubtful; see the notes after them.", "values": {"electron_frohlich_coupling": 0.826, "electron_polaron_binding_meV": 29, "electron_polaron_mass_m_e": 0.27, "hole_frohlich_coupling": 0.836, "hole_polaron_binding_meV": 30, "hole_polaron_mass_m_e": 0.29, "mean_longitudinal_polar_phonon_meV": 35}, "structure": {"cell": {"a": 4.885, "c": 5.142}, "sites": [["Sr", "1a", 0, 0, 0], ["Ca", "2e", 0, 0.5, 0.5], ["Sb", "1c", 0.5, 0.5, 0], ["N", "1b", 0, 0, 0.5]], "relaxed_in": "r²SCAN", "starting_structure": "a calculated one from the Alexandria database"}, "ground_state": {"method": "r²SCAN", "program": "dft", "energy_above_hull_meV_per_atom": 21, "magnetic_order": "none"}, "notes_on_the_results": {"notes": ["ε∞ is 8.69 and ε₀ is 27.4, and 1/ε∞ − 1/ε₀, as a mean over directions, is 0.0782. The longitudinal polar modes that screen most lie between 14 and 51 meV. One mean stands for them only roughly.", "Electrons, at Γ: the conductivity mass is 0.23, and α uses ⟨√m⟩² = 0.27, over 2 bands. Summed over the polar modes, α is 0.83, and with a mean phonon of 35 meV the length √(ħ/2mω) is 20.3 Å. The polaron is bound by 29.0 meV, and its mass is 0.27. By direction and band, the masses run from about 0.13 to 0.62 or more, so one mass stands for them only roughly.", "Holes, at Γ: the conductivity mass is 0.24, and α uses ⟨√m⟩² = 0.28. Summed over the polar modes, α is 0.84, and with a mean phonon of 35 meV the length √(ħ/2mω) is 19.8 Å. The polaron is bound by 29.7 meV, and its mass is 0.29. With the band's anisotropy, the coupling is taken to add to the polaron's mass as α = 1.03 would in a round band. By direction and band, the masses run from about 0.11 to 0.48 or more, so one mass stands for them only roughly.", "With so narrow a calculated gap, ε∞ and a light band's mass can be far off, and the polarons' values with them.", "The remaining notes are on the crystal's structure and ground state.", "Without spin–orbit coupling, a narrow gap in r²SCAN of a compound of Sb, Te, Hg or Tl can be too wide as well as too narrow."]}, "run_times": {"this_property": ["r²SCAN DFPT Γ-point phonons, permittivity and Born charges with their ground state (5 atoms, 320 k-points, further k-points of its own for the field's response): 34 s on 16 vCPUs (AMD EPYC).", "r²SCAN single point with band energies (5 atoms, 192 k-points, bands at 49 k-points): 8 s on 4 vCPUs (AMD EPYC).", "Together these used 9.6 vCPU-minutes."]}}